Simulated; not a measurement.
{"formula": "BaCoGe", "space_group": "Cmme", "property": "magnetocrystalline anisotropy and orbital moments", "method": {"name": "r²SCAN with spin–orbit coupling, in the projected form, by second variation, summed by tetrahedra", "program": "dft", "known_error": "On 20 ferromagnetic metals in our tests, given their measured structures and orders, it had the measured easy direction for 16 and the anisotropy constant within a factor of two for 10, but another order can reverse its sign. r²SCAN has no unique form for spins that can tilt. On 60 random magnets with small cells, in the DFT code but with smearing, older PAW data and coarser k-meshes, the spin–orbit part in its multicollinear form, which we trust less, differed from the projected form's by a median of 21%, and had the other sign for 6. In the projected form, second variation came within 10% of self-consistent runs for 56 of the 58 of those that had both."}, "notes": ["The remaining notes are on the crystal's structure and ground state.", "r²SCAN puts the magnetic metals Cr, Fe and Co too low in energy beside many of their compounds, so one that has been made can seem unstable, most of all where that element is among its competing phases.", "r²SCAN+rVV10 can give a metal moments that are too large, or that the real one lacks, and can choose the wrong order."], "structure": {"cell": {"a": 5.756, "b": 5.877, "c": 9.847}, "sites": [["Ba", "4g", 0, 0.25, 0.2863], ["Co", "4a", 0.25, 0, 0], ["Ge", "4g", 0, 0.25, 0.8804]], "relaxed_in": "r²SCAN+rVV10", "starting_structure": "a calculated one from the Alexandria database"}, "values": {"anisotropy_constant_MJ_per_m3": 0.22, "anisotropy_energy_meV_per_magnetic_atom": 0.12, "easy_axis": "a", "hard_axis": "c", "direction_is_clear_of_the_k_point_error": true, "orbital_moments_μB": {"spins along a": {"Co": 0.085}, "spins along b": {"Co": 0.077}}}, "ground_state": {"method": "r²SCAN+rVV10", "program": "dft", "energy_above_hull_meV_per_atom": 138, "magnetic_order": "antiferromagnetic"}, "notes_on_the_results": {"notes": ["In the calculated order, spins are parallel out to 2.88 Å, and opposed in all of the Co–Co pairs at 2.94 Å and in all at 4.11 Å. The real crystal's pattern can be another.", "Spin–orbit coupling is added to the collinear state by second variation. In r²SCAN the spin moments within atomic spheres are Co ±1.45 μB.", "The easiest direction is a. Spins along b cost 0.116 meV per magnetic atom more, and along c, the hardest, 0.137. The barrier between the first two is K = 0.224 MJ/m³, to within about 0.015 from the k-points and how they are summed.", "In meV per magnetic atom, the energy along b less that along a is made of +0.110 from spin–orbit coupling in second variation with smearing, −0.016 from removing the smearing and +0.022 from the dipolar fields between the atoms (without a sample's shape). Half the change in each element's spin–orbit energy is Ba −0.064, Co +0.103, Ge +0.073. That splits what two elements cause together equally between them, and would add up to the first part if second order were exact.", "Orbital moments are means over a site's atoms, projected on orthogonalised (Löwdin) atomic orbitals, in second variation, and positive where parallel to the atom's spin.", "The dipolar part is summed over the spin density of the run without spin–orbit coupling. It leaves out each atom's field on itself, taking an atom to be all the points that lie nearest to it. With touching spheres as the atoms, it would be +0.020 meV per magnetic atom, in place of +0.022.", "In its projected form, r²SCAN sees the spin density only along the direction that is being tested, so a tilt of the spins away from that direction has no exchange field.", "The finest k-mesh has 1,024 points. The directions' energies are summed on it by tetrahedra, which have no smearing but converge more slowly with the k-mesh. The density, the spin and orbital moments and the elements' shares have a Gaussian smearing of 0.1 eV. The PAW data and the cutoff, of 561 eV, are the defaults of the DFT code.", "The anisotropy is for 0 K, and includes the dipolar energy. We haven't tested the orbital moments against measurements. The anisotropy belongs to the distorted crystal, and can be quite different in space group Cmcm, with which the relaxation began.", "The remaining notes are on the crystal's structure and ground state.", "The crystal's relaxation began in space group Cmcm with 6 atoms in the primitive cell, and didn't keep that symmetry."]}, "run_times": {"this_property": ["r²SCAN single point (12 atoms, 128 k-points, spin-polarised): 64 s on 8 vCPUs (Intel Xeon).", "NumPy and SciPy, dipolar sum over the spin density: 5 s on 8 vCPUs (Intel Xeon).", "r²SCAN single point with force-theorem magnetic anisotropy, continued from the converged state, 2 runs (12 atoms, 128 k-points, spin-polarised): 1.7 min and 11 min (1,024-point k-mesh for the non-self-consistent bands) on 8 vCPUs (Intel Xeon).", "Together these used 1.8 vCPU-hours."]}}